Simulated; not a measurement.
{"formula": "CaMgSi2", "space_group": "Pnma", "property": "band gap", "method": {"name": "HSE06, without phonons or spin–orbit coupling", "program": "dft", "known_error": "In our tests HSE06 closed several narrow gaps, of up to 0.3 eV, and an optical one of 0.75 eV. A zero can also be false where the real crystal has a lower symmetry."}, "structure": {"cell": {"a": 6.792, "b": 4.399, "c": 11.263}, "sites": [["Ca", "4c", 0.1426, 0.25, 0.1512], ["Mg", "4c", 0.1455, 0.25, 0.4434], ["Si", "4c", 0.0307, 0.25, 0.6671], ["Si", "4c", 0.1772, 0.25, 0.8585]], "relaxed_in": "r²SCAN", "starting_structure": "a calculated one from the Alexandria database"}, "values": {"band_gap_eV": 0.0}, "ground_state": {"method": "r²SCAN", "program": "dft", "energy_above_hull_meV_per_atom": 27, "band_gap_eV": 0.0, "magnetic_order": "none"}, "notes_on_the_results": {"notes": ["The valence and conduction bands overlap, by at least 0.37 eV."]}, "run_times": {"this_property": ["HSE06 single point with band energies (16 atoms, 48 k-points, bands at 11 k-points): 4.7 min on 16 vCPUs (AMD EPYC)."]}}